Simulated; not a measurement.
{"formula": "Ca2PtN2", "space_group": "I4/mmm", "property": "relaxed structure and formation energy", "method": {"name": "r²SCAN", "program": "dft", "known_error": "On compounds other than oxides and halides in our tests, it missed measured formation enthalpies by 0.06 eV per atom and volumes by 1.6% on average. Its competing phases and elements may have used any of our builds. Put on one zero, their energies agreed within 0.13 meV per atom in nine of ten, but about one magnetic run in fifty ended in another state."}, "notes": ["A learned potential took the relaxation's first steps, and DFT finished it. No distortion of lower symmetry was looked for, except any that an order of spins or orbitals brings, so the crystal may be unstable against one.", "The values with spin–orbit coupling rest on a further run, with no atom moved and the spins started along c. All the others leave it out.", "The hull is built from a list of measured and predicted phases of these elements, in the same method. Most of those were relaxed by a learned potential and then loosely by DFT, which in a few left the potential's cell as it was.", "In our tests the cohesive energies of 22 transition metals missed by 0.4 eV per atom on average, and a compound carries its elements' errors in proportion.", "The formation energy is relative to fcc Ca, fcc Pt and N₂ molecules.", "Our list of phases has no other structure of this formula, so none was compared.", "Its gap is called direct or indirect in the zone of the magnetic cell, which is twice as large as the crystal's primitive cell and folds its bands.", "The magnetic orders were compared without spin–orbit coupling, which is strong on Pt, and can change which is lowest.", "r²SCAN can choose the wrong magnetic order, or give one to a crystal that really has none."], "caution": "Some of these results are doubtful; see the notes after them.", "structure": {"cell": {"a": 3.59, "c": 12.476}, "sites": [["Ca", "4e", 0, 0, 0.3474], ["Pt", "2a", 0, 0, 0], ["N", "4e", 0, 0, 0.1533]], "relaxed_in": "r²SCAN", "before_relaxation": {"source": "a calculated one, made by putting other elements into a structure from the Materials Project or the Crystallography Open Database and relaxing it with the learned potential PET-OMat", "space_group": "I4/mmm", "cell": {"a": 3.605, "c": 12.475}, "sites": [["Ca", "4e", 0, 0, 0.347], ["Pt", "2a", 0, 0, 0], ["N", "4e", 0, 0, 0.1536]]}}, "values": {"formation_energy_eV_per_atom": -0.86, "energy_above_hull_meV_per_atom": 0, "cohesive_energy_eV_per_atom": 4.75, "band_gap_eV": 0.1, "gap_is_direct": false, "least_direct_gap_eV": 0.34, "density_g_per_cm3": 6.27, "volume_Å3_per_atom": 16.07, "magnetic_order": "antiferromagnetic", "kind_of_order_is_decided_in_this_method": true, "net_moment_μB_per_formula_unit": 0.0, "formation_energy_with_spin_orbit_eV_per_atom": -0.852, "band_gap_with_spin_orbit_eV": 0.0, "dimensions_of_bonding": 3, "is_polar": false, "nearest_neighbours_Å": {"Pt–N": 1.91, "Ca–N": 2.42}, "neighbours": {"Ca": "5 N (1 at 2.42 and 4 at 2.54 Å) [CaN₅ square pyramid]", "Pt": "2 N at 1.91 Å (180° apart)", "N": "1 Pt at 1.91 Å and 5 Ca (1 at 2.42 and 4 at 2.54 Å)"}, "shortest_distances_of_other_pairs_Å": {"Ca–Pt": 3.17, "Ca–Ca": 3.51, "Pt–Pt": 3.59}, "lowest_mixture_of_other_formulas": [{"formula": "CaPtN", "space_group": "P4_2/mmc", "share_of_atoms": 0.6, "formation_energy_eV_per_atom": -0.843, "structure_is_by_analogy": true}, {"formula": "CaN", "space_group": "C2/m", "share_of_atoms": 0.4, "formation_energy_eV_per_atom": -0.856, "structure_is_by_analogy": true}], "energy_above_that_mixture_meV_per_atom": -12}, "notes_on_the_results": {"notes": ["Through its 5 N, Ca shares edges with 8 Ca, and corners with 4 Ca (Ca–N–Ca 180°). That count leaves out Pt.", "The relaxed crystal is itself among the listed phases, one built by analogy with a form of Ca₂NiN₂.", "With spin–orbit coupling it has no gap, as the valence and conduction bands overlap by at least 0.02 eV.", "Calculated moments can open a gap as narrow as this crystal's in one that is really a metal, as r²SCAN's do in TaSe₂, though a real gap may also be wider."]}, "run_times": {"relaxation_and_ground_state": ["r²SCAN single point, 8 runs: from 5 s (5 atoms, 512 k-points, light settings) to 16 s (10 atoms, 256 k-points, spin-polarised, light settings) on 4 vCPUs, summing to 86 s.", "r²SCAN single point, 2 runs (10 atoms, spin-polarised): 9 s (288 k-points, light settings) and 14 s (576 k-points) on 16 vCPUs (AMD EPYC).", "r²SCAN relaxation (5 atoms, 512 k-points, spin-polarised, 5 steps): 16 s on 4 vCPUs (AMD EPYC).", "r²SCAN relaxation (10 atoms, 256 k-points, spin-polarised, 4 steps): 11 s on 16 vCPUs (AMD EPYC).", "r²SCAN single point with band energies, 2 runs (10 atoms, 576 k-points, spin-polarised): 14 s (bands at 12 k-points) and 24 s (bands at 218 k-points) on 16 vCPUs (AMD EPYC).", "r²SCAN single point with band energies (10 atoms, 160 k-points, bands at 10 k-points, spin-polarised): 16 s on 4 vCPUs (AMD EPYC).", "r²SCAN+SOC single point with band energies (10 atoms, 160 k-points, bands at 10 k-points): 50 s on 16 vCPUs (AMD EPYC).", "Together these used 40 vCPU-minutes."]}}